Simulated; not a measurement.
{"formula": "LiMnTiF6", "space_group": "P321", "property": "refractive index and optical absorption", "method": {"name": "r²SCAN+U by independent particles, moved to HSE06's gap, without excitons, local fields, phonons or spin–orbit coupling", "program": "dft", "known_error": "We have no test on magnets, and in our tests on 54 other crystals with direct gaps over 1.2 eV, it missed the refractive index measured below the gap by 3% on average."}, "notes": ["In a magnet one shift for all transitions is crude, and those within an ion's own shell, which colour many such crystals, are missing.", "The onsets share the error of HSE06's gap. In our tests on 44 magnetic insulators of 3d metals, HSE06 missed the measured gap, mostly an edge of absorption, by 0.7 eV on average, and was usually too wide.", "Coordinates of k are in the reciprocal axes of the conventional cell.", "The remaining notes are on the crystal's structure and ground state.", "In our tests on five chlorides and bromides, the gap in r²SCAN with a U was up to 1.5 eV too narrow. We have tested no fluoride, whose gap may be several eV too narrow.", "r²SCAN+U can choose the wrong magnetic order, or give one to a crystal that really has none."], "caution": "Some of these results are doubtful; see the notes after them.", "values": {"refractive_index_at_long_wavelengths": 1.52, "electronic_permittivity": 2.3, "refractive_index_at_589_nm": 1.53, "birefringence_at_long_wavelengths": 0.002, "birefringence_at_589_nm": 0.002, "abbe_number": 61, "onset_of_direct_absorption_at_1_per_μm_eV": 3.45, "onset_above_band_gap_eV": 0.08, "onset_of_direct_absorption_at_10_per_μm_eV": 5.85, "direct_absorption_at_589_nm_per_μm": 0, "efficiency_of_an_ideal_solar_cell_0.5_μm_thick_by_direct_absorption_percent": 0.4}, "structure": {"cell": {"a": 8.721, "c": 4.733}, "sites": [["Li", "1a", 0, 0, 0], ["Li", "2d", "1/3", "2/3", 0.4964], ["Mn", "3e", 0.641, 0, 0], ["Ti", "3f", 0.3099, 0, 0.5], ["F", "6g", 0.1114, 0.5298, 0.7314], ["F", "6g", 0.1114, 0.2223, 0.7654], ["F", "6g", 0.2256, 0.4404, 0.2782]], "relaxed_in": "r²SCAN+U (U = 1.7 eV on Mn and 1.4 eV on Ti)", "starting_structure": "a calculated one from the Materials Project"}, "ground_state": {"method": "r²SCAN+U", "program": "dft", "energy_above_hull_meV_per_atom": 0, "magnetic_order": "ferrimagnetic", "kind_of_order_is_decided_in_this_method": false}, "notes_on_the_results": {"notes": ["Every transition is moved up by 1.29 eV, which makes the least direct gap 3.38 eV, as in HSE06. That is also its band gap, to within 0.02 eV.", "The transition across r²SCAN+U's least direct gap, at a point near k = (0, 0, 0.34), is forbidden or nearly so: its Kane energy 2|p|²/m is under 0.01 eV. No transition at that point up to 3.0 eV higher has a mean Kane energy of 1 eV.", "Some polarisation reaches 1 per μm at 3.44 eV, but from 3.50 to 5.50 eV none does, and only at 5.55 eV do they all. By axis, it is first reached at 3.44 eV across c and 5.51 eV along c. In between, the strongest absorption falls back to 0.00 per μm, at 3.80 eV.", "Up to 10 eV, the mean ε₂, smoothed, has peaks of 0.40 at 5.8 eV, 0.55 at 7.0 eV and 1.4 at 8.8 eV.", "A weaker band lies below the main absorption, and the onset at 1 per μm may be either's.", "The remaining notes are on the crystal's structure and ground state.", "The magnetic order is undecided, since the lowest states are too close to rank with confidence."]}, "run_times": {"this_property": ["HSE06 single point with band energies (27 atoms, 36 k-points, bands at 4 k-points, spin-polarised): 2.0 min on 16 vCPUs (AMD EPYC).", "r²SCAN+U single point with independent-particle optics, 2 runs (27 atoms, 180 k-points, spin-polarised): 1.7 min (1 k-point for the optics, 67 empty bands) and 28 min (102 empty bands) on 16 vCPUs (AMD EPYC).", "Together these used 8.5 vCPU-hours."]}}